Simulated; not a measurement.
{"formula": "MnSnSb", "space_group": "Fmmm", "property": "surface energy and work function", "of": {"face": "(0 1 0)", "termination": "half a plane of Sb, with Sn at 1.51 Å beneath it as cut"}, "method": {"name": "r²SCAN on a slab", "program": "dft", "known_error": "In our r²SCAN tests on four faces of Fe and Ni, work functions were 0.25 to 1.0 eV too low, and Fe's mean surface energy matched measurement; other magnets' are untested."}, "notes": ["The slab was started in the crystal's magnetic order, and no other was tried at the face.", "The surface stress is rough: in our test on one face of a metal, it went from 0.8 to 1.9 N/m with the mesh and the thickness.", "The moments are sizes, for each element's outermost atoms, however deep those lie. Each is within a sphere whose radius is about 0.4 of its atom's shortest bond, so a change in that bond at the face changes the value by that alone.", "The cut leaves half of one plane on each side, and a face that ends in a whole plane can have very different values.", "The cut breaks 14.1 Mn–Sb (2.86 Å), 3.5 Sb–Sb (3.10 Å) and 3.5 Sn–Sn (3.03 Å) bonds per nm², besides 28.3 Sn–Sb (3.44 to 3.64 Å) contacts, for the two new faces together.", "The slab is bare and stoichiometric. A learned potential (PET-OMat) chose its cut and starting positions, from which r²SCAN relaxed it. A reconstruction may have been missed, and no other thickness was tried.", "The values leave out spin–orbit coupling.", "The remaining notes are on the crystal's structure and ground state.", "r²SCAN puts grey tin, the reference for Sn, about 0.1 eV per atom too far below white tin, the metal (against the real difference in Mehl et al., arXiv:2010.07168). So a metal's formation energy can be about 0.1 eV too high for each Sn atom, as our fit to measured intermetallics also finds, with a wide scatter. That changes its energy above the hull only where elemental Sn is a competing phase.", "r²SCAN can give a metal moments that are too large, or that the real one lacks, and can choose the wrong order.", "r²SCAN's large moments on Mn made several metals' volumes over 5% too large in our tests."], "caution": "Some of these results are doubtful; see the notes after them.", "values": {"surface_energy_J_per_m2": 0.33, "work_function_eV": 4.56, "tensile_surface_stress_averaged_over_directions_N_per_m": 0.6, "outer_atoms_move_out_from_slab_middle_A": {"Sb": -0.24}, "moment_within_spheres_of_topmost_atoms_μB": {"Mn": 3.72}, "their_moment_within_spheres_in_the_crystal_μB": {"Mn": 3.76}}, "structure": {"cell": {"a": 5.825, "b": 9.179, "c": 9.712}, "sites": [["Mn", "8f", 0.25, 0.25, 0.25], ["Sn", "8h", 0, 0.1649, 0], ["Sb", "8i", 0, 0, 0.3403]], "relaxed_in": "r²SCAN", "starting_structure": "a calculated one, made by putting other elements into a structure from the Materials Project or the Crystallography Open Database and relaxing it with the learned potential PET-OMat", "slab": {"atoms": 18, "thickness_A": 13.8, "surface_cell": {"a": 5.82, "b": 5.66, "gamma": 121.0}}}, "ground_state": {"method": "r²SCAN", "program": "dft", "energy_above_hull_meV_per_atom": 175, "magnetic_order": "antiferromagnetic"}, "notes_on_the_results": {"notes": ["Relaxing moves Sb atoms by up to 1.0 Å, so the values are of a face that has rearranged, and may no longer end as it was cut.", "The atoms of so soft a crystal can stay where the learned potential left them, with forces under the limit, so the outer atoms' moves are unsure.", "The remaining notes are on the crystal's structure and ground state.", "Against the structure on which the magnetic orders were first compared, the lowest one's relaxation strains the crystal by up to 3.6%."]}, "run_times": {"this_property": ["The learned potential PET-OMat, first guess at the structure, which DFT may not use (6 atoms): 10 s on 4 vCPUs (AMD EPYC).", "The learned potential PET-OMat, screening and relaxations of candidate slabs, 3 runs (at most 96 atoms): from 33 s (1 face) to 1.9 min (13 faces) on 16 vCPUs (AMD EPYC), summing to 3.0 min.", "r²SCAN relaxation in a fixed cell, 5 runs (spin-polarised, cell with vacuum): from 63 s (18 atoms, 49 k-points, 6 steps) to 11 min (36 atoms, 28 k-points, 8 steps) on 16 vCPUs, summing to 23 min.", "r²SCAN single point, 2 runs (spin-polarised): 2.7 min (6 atoms, 1,500 k-points) and 3.7 min (18 atoms, 100 k-points, cell with vacuum) on 4 vCPUs (AMD EPYC).", "r²SCAN single point, 7 runs (spin-polarised): from 76 s (6 atoms, 1,400 k-points) to 5.6 min (36 atoms, 60 k-points, cell with vacuum) on 16 vCPUs (Intel Xeon), summing to 19 min.", "Together these used 13 vCPU-hours.", "These runs were for 5 cuts of its faces together."]}}